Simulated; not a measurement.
{"formula": "Sc2RuAuC", "space_group": "P4/mmm", "property": "electric field gradients and quadrupole couplings", "method": {"name": "r²SCAN", "program": "dft", "known_error": "These runs use's own PAW data, which differ from the ground state's."}, "notes": ["The gradients are for atoms at rest. Vzz is the tensor's principal value of largest size. A coupling is the size of eQVzz/h, for the isotope's tabulated quadrupole moment Q (Stone, IAEA, INDC(NDS)-0833, 2021).", "Spin–orbit coupling is left out, which can move the gradients at and beside Au. In our tests it moved some heavy elements' by next to nothing, and Bi's in Bi₂Se₃ by over half."], "caution": "Some of these results are doubtful; see the notes after them.", "values": {"sites": {"Sc": {"Vzz_1e21_V_per_m2": -7.45, "asymmetry": 0.39, "isotope": "45Sc", "quadrupole_coupling_size_MHz": 39.6, "highest_NQR_line_MHz": 8.36}, "Ru": {"Vzz_1e21_V_per_m2": -26.7, "asymmetry": 0.0, "isotope": "101Ru", "quadrupole_coupling_size_MHz": 297, "highest_NQR_line_MHz": 89.2}, "Au": {"Vzz_1e21_V_per_m2": 0.99, "asymmetry": 0.0, "Vzz_axis": "along c", "isotope": "197Au", "quadrupole_coupling_size_MHz": 13.1, "highest_NQR_line_MHz": 6.54}, "C": {"Vzz_1e21_V_per_m2": -2.4, "asymmetry": 0.0}}}, "structure": {"cell": {"a": 4.544, "c": 3.868}, "sites": [["Sc", "2e", 0, 0.5, 0.5], ["Ru", "1a", 0, 0, 0], ["Au", "1c", 0.5, 0.5, 0], ["C", "1b", 0, 0, 0.5]], "relaxed_in": "r²SCAN", "starting_structure": "a calculated one from the Alexandria database"}, "ground_state": {"method": "r²SCAN", "program": "dft", "energy_above_hull_meV_per_atom": 39, "magnetic_order": "none"}, "notes_on_the_results": {"notes": ["At Au, a coarser mesh of k-points changes the gradient by 6%.", "By Löwdin's projections in the DFT code, Au's d orbitals hold 9.62 electrons, and dxy + dx²−y² − (dxz + dyz)/2 − dz² is +0.03, with z along the axis of Vzz. These counts move charge from anions to cations, so they compare only between sites with like neighbours, and to about 0.03 electron. A positive imbalance makes Vzz more positive, but uneven p orbitals, which aren't counted, often outweigh it.", "The gradient at Au is less sure than the known error says. Those of linear gold(I) were 11 to 38% too small, and those of square-planar gold(III) up to 1.9 mm/s off, most of all where the measured one is near zero.", "At Sc, Ru and C, a coarser mesh of k-points may change the gradient by up to a quarter, or by 0.04 × 10²¹ V/m² where it is small."]}, "run_times": {"this_property": ["r²SCAN single point with electric field gradients (5 atoms, 4,732 k-points): 41 s on 4 vCPUs (Intel Xeon).", "r²SCAN single point with electric field gradients on a coarser k-mesh as a check (5 atoms, 2,200 k-points): 14 s on 4 vCPUs (Intel Xeon).", "r²SCAN single point (5 atoms, 1,134 k-points): 12 s on 4 vCPUs (AMD EPYC).", "Together these used 4.5 vCPU-minutes."]}}